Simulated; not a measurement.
{"formula": "LaTh4Se5", "space_group": "C2/m", "property": "orbital make-up of the electronic states", "method": {"name": "r²SCAN+rVV10, with Löwdin's projections of the states", "program": "our DFT code", "known_error": "In our tests on 61 crystals, our DFT code and VASP agreed within 0.05 eV on a centre and 1 point on a share nine times in ten, but another choice of orbitals often changes a share by 10 to 60% of itself, and typically moves a centre by 0.1 eV, or by 0.3 for an early metal's d and 0.7 for a metal's p."}, "notes": ["Our DFT code projects the states on free atoms' orbitals, made orthogonal by Löwdin's method, and our own script averages over energy, so counts and shares are approximate.", "A shell's centre is the mean energy of the middle 80% of its filled states, over all its element's atoms, and its marks are the means around their 10% and 90% points. Its count includes its share of the bonds, so a formally empty shell has one too.", "Energies are from the Fermi level, and states are counted down to −12 eV, or −17 for La 5d, Th 6d and Se 4p. A shell may have gaps between its marks, so its centre is a mean and needn't be a level. Weight in a distant band can pull a mark far out, and the centre too.", "Densities of states are of both spins, and are converged to about 5%, except beside narrow peaks and in dips. Those at the Fermi level are averaged over about 0.1 eV, so beside a steep edge they take in its tail.", "The rest of the states lies in shells that aren't named, such as most elements' outer s, or in no orbital, as between the atoms. Most metals' empty p shells aren't projected on, so their neighbours' counts and shares take in part of that weight.", "The d shells of La and Th are wide enough to take in part of the neighbours' states, so their weight in the filled states and at the Fermi level can be too high.", "The f shell of La is empty in the free atom, so its count is mixed in from other states, and its weight in the filled states and at the Fermi level depends much on the projection.", "The f shell of Th is empty in the free atom, so its count is mixed in from other states, and its weight in the filled states and at the Fermi level depends much on the projection.", "These states are calculated without spin–orbit coupling, which would split Se 4p, Th 5f and Th 6d."], "structure": {"cell": {"a": 14.01, "b": 4.179, "c": 10.369, "beta": 119.87}, "sites": [["La", "2a", 0, 0, 0], ["Th", "4i", 0.2002, 0, 0.795], ["Th", "4i", 0.4021, 0, 0.6], ["Se", "2c", 0, 0, 0.5], ["Se", "4i", 0.1997, 0, 0.3039], ["Se", "4i", 0.3962, 0, 0.0999]], "relaxed_in": "r²SCAN+rVV10", "starting_structure": "a calculated one from the Alexandria database"}, "values": {"filled_shells": {"La 5d": {"electrons_per_atom": 2.2, "centre_eV": null, "lower_mark_eV": null, "upper_mark_eV": -0.3}, "La 4f": {"electrons_per_atom": 0.2, "centre_eV": -1.95, "lower_mark_eV": -5.1, "upper_mark_eV": -0.1}, "Th 6d": {"electrons_per_atom": 2.8, "centre_eV": null, "lower_mark_eV": null, "upper_mark_eV": -0.4}, "Th 5f": {"electrons_per_atom": 0.6, "centre_eV": -1.89, "lower_mark_eV": -5.1, "upper_mark_eV": -0.1}, "Se 4p": {"electrons_per_atom": 4.2, "centre_eV": -5.01, "lower_mark_eV": -6.2, "upper_mark_eV": -4.2}}, "states_at_the_fermi_level_per_eV_per_atom": 0.65, "mean_states_per_eV_per_atom_in_ranges_from_the_fermi_level": {"−1.5 to 0 eV": 0.48, "−0.3 to 0 eV": 0.6, "0 to 0.3 eV": 0.7, "0 to 1.5 eV": 1.5}, "shares_at_the_fermi_level_percent": {"Th 6d": 45, "Th 5f": 30, "La 5d": 11, "Se 4p": 3, "La 4f": 3, "the rest": 7}, "states_at_the_fermi_level_per_eV_per_atom_of_its_element": {"La 5d": 0.71, "La 4f": 0.18, "Th 6d": 0.74, "Th 5f": 0.49, "Se 4p": 0.043}}, "ground_state": {"method": "r²SCAN+rVV10", "program": "our DFT code", "energy_above_hull_meV_per_atom": 10, "magnetic_order": "none"}, "notes_on_the_results": {"notes": ["Part of La 5d lies far down, among the s bands, which pull its lower mark down to −9.3 eV, and can pull its centre too, which comes out at −3.24 eV, so neither is given as a value.", "Part of Th 6d lies far down, among the s bands, which pull its lower mark down to −9.5 eV, and can pull its centre too, which comes out at −3.40 eV, so neither is given as a value.", "Within 1.5 eV of the Fermi level the density of states, per eV and atom and averaged over about 0.1 eV, is highest (3.25) at the upper end of that range. Within 1.5 eV of the Fermi level it is lowest (0.28) at the lower end of that range."]}, "run_times": {"this_property": ["Our DFT code, r²SCAN+rVV10 single point with density of states (10 atoms, 9×9×9 k-mesh, 17×17×17 k-mesh for the density of states): 12 min on 16 vCPUs (Intel Xeon)."]}}